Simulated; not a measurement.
{"formula": "YMg2Au4Zn", "space_group": "R-3m", "property": "orbital make-up of the electronic states", "method": {"name": "r²SCAN, with Löwdin's projections of the states", "program": "our DFT code", "known_error": "In our tests on 61 crystals, our DFT code and VASP agreed within 0.05 eV on a centre and 1 point on a share nine times in ten, but another choice of orbitals often changes a share by 10 to 60% of itself, and typically moves a centre by 0.1 eV, or by 0.3 for an early metal's d and 0.7 for a metal's p."}, "notes": ["Our DFT code projects the states on free atoms' orbitals, made orthogonal by Löwdin's method, and our own script averages over energy, so counts and shares are approximate.", "A shell's centre is the mean energy of the middle 80% of its filled states, over all its element's atoms, and its marks are the means around their 10% and 90% points. Its count includes its share of the bonds, so a formally empty shell has one too.", "In our tests against measurement (in arXiv:1505.05245 and arXiv:2007.11150), r²SCAN put the d states of Zn and Cd 1.6 to 3.2 eV too high.", "Energies are from the Fermi level, and states are counted down to −12 eV, or −17 for Y 4d and Zn 3d. A shell may have gaps between its marks, so its centre is a mean and needn't be a level. Weight in a distant band can pull a mark far out, and the centre too.", "Densities of states are of both spins, and are converged to about 5%, except beside narrow peaks and in dips. Those at the Fermi level are averaged over about 0.1 eV, so beside a steep edge they take in its tail.", "The d shell of Y is wide enough to take in part of the neighbours' states, so its weight in the filled states and at the Fermi level can be too high.", "These states are calculated without spin–orbit coupling, which would split Au 5d."], "caution": "Some of these results are doubtful; see the notes after them.", "structure": {"cell": {"a": 4.547, "c": 25.28}, "sites": [["Y", "3a", 0, 0, 0], ["Mg", "6c", 0, 0, 0.2402], ["Au", "6c", 0, 0, 0.128], ["Au", "6c", 0, 0, 0.3941], ["Zn", "3b", 0, 0, 0.5]], "relaxed_in": "r²SCAN", "starting_structure": "a calculated one from the Alexandria database"}, "values": {"filled_shells": {"Y 4d": {"electrons_per_atom": 2.2, "centre_eV": -2.54, "lower_mark_eV": -5.9, "upper_mark_eV": -0.2}, "Au 5d": {"electrons_per_atom": 9.7, "centre_eV": -5.02, "lower_mark_eV": -6.1, "upper_mark_eV": -3.9}, "Zn 3d": {"electrons_per_atom": 10.0, "centre_eV": -7.72, "lower_mark_eV": -7.9, "upper_mark_eV": -6.7}}, "states_at_the_fermi_level_per_eV_per_atom": 0.41, "mean_states_per_eV_per_atom_in_ranges_from_the_fermi_level": {"−1.5 to 0 eV": 0.32, "−0.3 to 0 eV": 0.39, "0 to 0.3 eV": 0.37, "0 to 1.5 eV": 0.36}, "shares_at_the_fermi_level_percent": {"Y 4d": 32, "Au 5d": 9, "the rest": 59}, "states_at_the_fermi_level_per_eV_per_atom_of_its_element": {"Y 4d": 1.05, "Au 5d": 0.072, "Zn 3d": 0.006}}, "ground_state": {"method": "r²SCAN", "program": "our DFT code", "energy_above_hull_meV_per_atom": 65, "magnetic_order": "none"}, "notes_on_the_results": {"notes": ["Within 1.5 eV of the Fermi level the density of states, per eV and atom and averaged over about 0.1 eV, is highest (0.41) at −0.05 eV. Within 1.5 eV of the Fermi level it is lowest (0.28) at −0.80 eV.", "The rest of the states lies in shells that aren't named, such as most elements' outer s, or in no orbital, as between the atoms. At the Fermi level it is so large that the named shells are a poor description. Most metals' empty p shells aren't projected on, so their neighbours' counts and shares take in part of that weight."]}, "run_times": {"this_property": ["Our DFT code, r²SCAN single point with density of states (8 atoms, 9×9×9 k-mesh, 17×17×17 k-mesh for the density of states): 19 s on 16 vCPUs (AMD EPYC)."]}}